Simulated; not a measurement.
{"formula": "VMoO5", "space_group": "Cm", "property": "dielectric response", "method": {"name": "r²SCAN+U (U = 1 eV on V and 2.7 eV on Mo) finite displacements for the vibrations and the Born charges, by forces and Berry phases, and HSE06 perturbation theory for the electronic permittivity, at 0 K, in its magnetic order and averaged over that order's domains", "program": "dft", "known_error": "In our tests of this method on magnetic insulators in which HSE06 gave a value, most of them with a U, the electronic permittivity was typically 5% from the measured one (12 crystals, whose mean errors reached 10%), and the static one typically 7% (15, many measured at room temperature, whose mean errors reached 21%)."}, "notes": ["Perturbation theory here doesn't take r²SCAN with spin, so the electronic permittivity is HSE06's, on the same structure.", "The indices and the reflectance, at normal incidence, hold well below the gap and above the vibrations, and the polarisability is by Clausius and Mossotti's relation. A single permittivity is a mean over directions, and the single index and the reflectance follow from the mean electronic permittivity. The principal indices are listed lowest first, and the birefringence is their spread.", "Tensors have x along a and y in the plane of a and b, and a Born tensor is that of the atom at its site's listed position, with a row for each direction of the field. An element's sites are numbered in the structure's order.", "The listed frequencies are harmonic, at Γ and transverse, with each degenerate set given once. Stability away from Γ wasn't calculated.", "The static permittivity is for a cell that keeps its shape, so it leaves out any part from a piezoelectric strain.", "The remaining notes are on the crystal's structure and ground state.", "r²SCAN+U can choose the wrong magnetic order, or give one to a crystal that really has none.", "A U can give moments to a compound with one d electron that really has none, as it does the metal SrVO₃, and VO₂, whose ions really pair."], "caution": "Some of these results are doubtful; see the notes after them.", "values": {"static_permittivity": 26.6, "electronic_permittivity": 5.23, "ionic_permittivity": 21.3, "refractive_index": 2.29, "principal_refractive_indices": [2.069, 2.345, 2.432], "birefringence": 0.363, "reflectance_below_the_gap": 0.153, "electronic_polarisability_Å3_per_formula_unit": 11.9, "static_permittivity_tensor": [[18.6, 0, -4.45], [0, 51.6, 0], [-4.45, 0, 9.48]], "electronic_permittivity_tensor": [[5.36, 0, -0.77], [0, 5.5, 0], [-0.77, 0, 4.84]], "born_charges_e": [{"site": "V", "mean": 3.95, "tensor": [[4.79, 0, -0.06], [0, 4.23, 0], [-0.13, 0, 2.83]]}, {"site": "Mo", "mean": 6.47, "tensor": [[6.14, 0, -0.11], [0, 8.9, 0], [0.03, 0, 4.37]]}, {"site": "O1", "mean": -1.47, "tensor": [[-1.13, 0, 0.88], [0, -0.91, 0], [0.79, 0, -2.38]]}, {"site": "O2", "mean": -1.71, "tensor": [[-3.1, 0, 0.24], [0, -0.82, 0], [0.71, 0, -1.22]]}, {"site": "O3", "mean": -2.46, "tensor": [[-1.94, 0, -0.86], [0, -3.79, 0], [-1.4, 0, -1.64]]}, {"site": "O4", "mean": -2.98, "tensor": [[-1.24, 0, -0.4], [0, -6.73, 0], [-0.87, 0, -0.97]]}, {"site": "O5", "mean": -1.8, "tensor": [[-3.51, 0, 0.31], [0, -0.88, 0], [0.87, 0, -0.99]]}], "infrared_active_frequencies_cm-1": [108, 174, 213, 231, 262, 285, 303, 323, 330, 375, 404, 469, 482, 559, 657, 790, 852, 951], "permittivity_that_each_adds": [10.9, 3.03, 0.04, 0.73, 0.28, 0.09, 0.08, 0.33, 1.64, 0.0, 0.54, 0.02, 2.57, 0.39, 0.15, 0.38, 0.04, 0.13], "other_optical_frequencies_cm-1": [], "highest_polar_longitudinal_frequency_cm-1": 1011}, "structure": {"cell": {"a": 9.396, "b": 3.748, "c": 6.48, "beta": 131.94}, "sites": [["V", "2a", 0, 0, 0], ["Mo", "2a", 0.1272, 0, 0.675], ["O", "2a", 0.0494, 0, 0.3445], ["O", "2a", 0.2147, 0, 0.1134], ["O", "2a", 0.4149, 0, 0.9339], ["O", "2a", 0.6853, 0, 0.7521], ["O", "2a", 0.916, 0, 0.619]], "relaxed_in": "r²SCAN+U (U = 1 eV on V and 2.7 eV on Mo)", "starting_structure": "a calculated one from the Materials Project"}, "ground_state": {"method": "r²SCAN+U", "program": "dft", "energy_above_hull_meV_per_atom": 64, "magnetic_order": "antiferromagnetic"}, "notes_on_the_results": {"notes": ["Of the 21.3 that the ions add to the mean permittivity, 10.9 comes from the vibration at 108 cm⁻¹ (kinetic energy 54% Mo, 29% V and 17% O), 3.03 from that at 174 cm⁻¹ (86% O and 11% Mo) and 2.57 from that at 482 cm⁻¹ (91% O). The polar vibrations' mean frequency, weighted by what each adds and taken over inverse squares, is 140 cm⁻¹.", "The lowest optical vibration's kinetic energy is 54% Mo, 29% V and 17% O, and the highest one's 77% O and 22% V.", "Where the gap without exact exchange is narrow or closed, as it is here, HSE06's electronic permittivity can be far off.", "For comparison, the crystal was relaxed again and calculated wholly in PBEsol, with a U of 4.38 eV on Mo and 2.4 eV on V. Its volume there is 0.6% smaller. Its gap on the k-mesh is then 1.16 eV. That gives a mean electronic permittivity of 7.81 and a static one of 25.0, with the lowest vibration at 120 cm⁻¹. That relaxation, and any run in PBEsol with phonons or Berry phases, count in this record's times, but not in its values.", "The remaining notes are on the crystal's structure and ground state.", "The crystal lies 64 meV per atom above another structure of this formula, one from our own calculations in space group P4/n.", "Another structure of this formula, one from the Materials Project in space group P4/n, lies 45 meV per atom below the crystal."]}, "run_times": {"this_property": ["r²SCAN+U finite-difference Γ-point phonons with their ground state (14 atoms, 144 k-points, spin-polarised): 36 min on 16 vCPUs (AMD EPYC).", "r²SCAN+U single point with Berry-phase polarisation, 43 runs (14 atoms, 280 k-points, spin-polarised): 67 s to 2.3 min each on 16 vCPUs (AMD EPYC), summing to 81 min.", "HSE06 single point (14 atoms, 60 k-points, spin-polarised): 5.3 min on 16 vCPUs (AMD EPYC).", "HSE06 DFPT permittivity and Born charges with their ground state (14 atoms, 60 k-points, 96-point k-mesh for the field's response in a reduced basis, 192-point k-mesh for the sum of the electric susceptibility, 18-point k-mesh for the exact exchange in that response, spin-polarised): 52 min on 32 vCPUs (AMD EPYC).", "PBEsol+U single point, 4 runs (14 atoms, spin-polarised): from 10 s (40 k-points, light settings) to 16 s (60 k-points) on 4 vCPUs (AMD EPYC), summing to 51 s.", "PBEsol+U single point (14 atoms, 270 k-points, spin-polarised): 23 s on 16 vCPUs (AMD EPYC).", "PBEsol+U search for the lowest filling of the orbitals, 2 runs (14 atoms, 18 k-points, spin-polarised, light settings): 7 s each on 4 vCPUs (AMD EPYC).", "PBEsol+U relaxation (14 atoms, 60 k-points, spin-polarised, 8 steps): 17 s on 16 vCPUs (AMD EPYC).", "PBEsol+U single point with band energies, 2 runs (14 atoms, 270 k-points, spin-polarised): 22 s (bands at 30 k-points) and 35 s (bands at 203 k-points) on 16 vCPUs (AMD EPYC).", "PBEsol+U DFPT Γ-point phonons, permittivity and Born charges with their ground state (14 atoms, 144 k-points, 288-point k-mesh for the field's response in a reduced basis, 960-point k-mesh for the sum of the electric susceptibility, spin-polarised): 50 min on 16 vCPUs (AMD EPYC).", "Together these used 74 vCPU-hours."]}}